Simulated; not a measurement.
{"title": "The binding of Cu–H pairs in Ru", "host": {"structure": "hexagonal close-packed", "space_group": "P6_3/mmc (194)", "sites_in_the_supercell": 96, "its_shortest_side_Å": 10.8}, "method": "Plane-wave PAW DFT in VASP 6.6.1, at 0 K and with no zero-point energy, in one periodic supercell of the ideal crystal. The learned potential PET-MAD proposed starts, and r²SCAN relaxed them. PBEsol and RPBE are single points on those structures, scaled to each one's own volume, and might themselves prefer others. All three share r²SCAN's corrections for a denser k-mesh and for elastic images. Relaxations were at a fixed lattice, at 420 eV on a 3×3×2 shifted mesh. The pairs' began shaken, and any symmetry that they nearly ended with was then made exact. The guests' values are from final single points at 500 eV, on a 4×4×4 shifted mesh, with Gaussian smearing of 0.2 eV extrapolated to none. The denser mesh is 6×6×6 shifted, with r²SCAN's density held, so VASP warns of its stress and forces, which aren't used. The ratios of the host's axes are r²SCAN's in our DFT code, another code. The potential relaxed 35 placings of the pair, and r²SCAN 4 of those: the nearest few, and the potential's lowest. So a lower form, or a bound one further apart, can have been missed. Sites are compared without the correction for images, with a replaced atom going to the bulk. No run with a guest had spin.", "definitions": "A binding energy is the total energy of the two lone guests' cells, less that of the pair's cell and the perfect one, so it's positive where they attract. It's corrected for each cell's elastic energy with its periodic images, by point dipoles in an anisotropic continuum, from r²SCAN's stresses and stiffness in all three methods. Each guest is on the site that r²SCAN found lowest for it alone, of those listed as tried, and may shift in a pair. Only the lowest place of each sort is given, and another, such as a second kind of void, can lie within 0.03 eV. The host lacks only the atoms that the guests replace. No further vacancy, antisite or third guest takes part, and nothing precipitates, though any of those may lie far lower. Spins are collinear, with no spin–orbit coupling. A relaxation volume is that by which the free crystal would swell, and a moment is that in the atom's own sphere. A guest's neighbours are the host's atoms up to 0.35 Å beyond its nearest. A lone guest's offset of under 0.1 Å from its site may only be left from a shaken start.", "lab_check": "Pairs of a substitutional and an interstitial guest missed our mark against measurements. For O with Ti, V and Ta in Nb, r²SCAN binds too weakly by 0.19, 0.14 and 0.24 eV (27, 25 and 80%), so its mean error is 37% of their mean binding, where the mark was 30%. The signs and the order are right. Those measurements (Lauf and Altstetter, Acta Metall. 27, 1979) rest on a model of trapping in alloys of a few per cent. No other host, and no interstitial but O, was checked.", "known_errors": "The cell's size is probably the largest error. Going from 108 to 256 atoms moved r²SCAN's binding energy of the closest pair by 0.004 eV (2%) for Al–Al in Cu and 0.005 (10%) for Cu–Cu in Al, but by 0.08 (48%) for Ti–O in Al, whose greatest fell by 0.06 (60%). So one of under about 0.1 eV may be the cell's, even where the methods agree. Relaxing at the coarser settings can leave 0.02 eV, which is 20% of a weak binding of 0.1 eV. In five cases, denser meshes moved r²SCAN's by up to 0.024 eV (at most 14% of a case's largest), and the other two methods', with the shared correction, by up to 0.04 (at most 42%). In two, a higher cutoff with harder datasets moved them by up to 0.008 eV (5%). Those tests moved a lone guest's relaxation volume by up to 1.3 Å³ (20%). A harder search with the same potential, from another seed, found no lower pair in 6 of 6 cases. All these tests were in Al or Cu, but for one of the self-consistent mesh in Mo. Halving the smearing moves a binding energy by 0.005 eV on average (5% of a weak one), and by up to 0.025. No second code has repeated these values.", "host's_volume_per_atom_Å³": {"r²SCAN": 13.56, "PBEsol": 13.33, "RPBE": 13.97}, "lone_guests_in_r²SCAN": {"Cu": {"site": "in place of Ru", "neighbours_Å": "6 Ru at 2.65, 6 Ru at 2.71", "off_its_site_Å": 0.0, "Bader_charge": 0.06, "relaxation_volume_Å³": -1.2, "principal_elastic_dipoles_eV": [-2.9, -2.9, -1.6]}, "H": {"site": "between the sites", "other_sites_tried_eV_above_it": {"off-centre in a vacancy of Ru": 2.34}, "neighbours_Å": "6 Ru at 1.93", "Bader_charge": -0.2, "relaxation_volume_Å³": 2.2, "principal_elastic_dipoles_eV": [4.6, 4.6, 4.8]}}, "pairs": [{"distance_Å": 1.89, "binding_energy_eV": {"r²SCAN": 0.063, "PBEsol": 0.058, "RPBE": 0.05}, "of_which_the_corrections_eV": {"for_images": -0.003, "to_the_densest_mesh": 0.001}, "r²SCAN": {"shared_neighbours": 4, "change_in_relaxation_volume_Å³": -0.1, "host's_largest_move_Å": 0.04, "Cu": {"neighbours_Å": "1 Ru at 2.61, 3 Ru at 2.65, 2 Ru at 2.68, 2 Ru at 2.71, 2 Ru at 2.72, 2 Ru at 2.78", "off_its_site_Å": 0.05, "Bader_charge": 0.12}, "H": {"neighbours_Å": "4 Ru at 1.93, 1 Ru at 1.98", "Bader_charge": -0.22}}}, {"distance_Å": 3.28, "binding_energy_eV": {"r²SCAN": 0.043, "PBEsol": 0.041, "RPBE": 0.041}, "of_which_the_corrections_eV": {"for_images": -0.003, "to_the_densest_mesh": 0.001}, "r²SCAN": {"shared_neighbours": 3, "change_in_relaxation_volume_Å³": -0.1, "host's_largest_move_Å": 0.06, "Cu": {"neighbours_Å": "4 Ru at 2.65, 2 Ru at 2.66, 2 Ru at 2.71, 4 Ru at 2.72", "off_its_site_Å": 0.01, "Bader_charge": 0.06}, "H": {"neighbours_Å": "2 Ru at 1.92, 1 Ru at 1.93, 1 Ru at 1.94, 2 Ru at 1.95", "Bader_charge": -0.21}}}, {"distance_Å": 3.56, "binding_energy_eV": {"r²SCAN": -0.005, "PBEsol": -0.005, "RPBE": -0.003}, "of_which_the_corrections_eV": {"for_images": -0.003, "to_the_densest_mesh": 0.002}, "r²SCAN": {"shared_neighbours": 2, "change_in_relaxation_volume_Å³": -0.1, "host's_largest_move_Å": 0.04, "Cu": {"neighbours_Å": "6 Ru at 2.65, 6 Ru at 2.72", "off_its_site_Å": 0.0, "Bader_charge": 0.06}, "H": {"neighbours_Å": "2 Ru at 1.92, 1 Ru at 1.93, 3 Ru at 1.94", "Bader_charge": -0.2}}}, {"distance_Å": 4.27, "binding_energy_eV": {"r²SCAN": -0.005, "PBEsol": -0.006, "RPBE": -0.006}, "of_which_the_corrections_eV": {"for_images": -0.003, "to_the_densest_mesh": 0.001}, "r²SCAN": {"shared_neighbours": 1, "change_in_relaxation_volume_Å³": -0.1, "host's_largest_move_Å": 0.04, "Cu": {"neighbours_Å": "1 Ru at 2.64, 4 Ru at 2.65, 1 Ru at 2.66, 1 Ru at 2.69, 3 Ru at 2.71, 2 Ru at 2.72", "off_its_site_Å": 0.01, "Bader_charge": 0.06}, "H": {"neighbours_Å": "2 Ru at 1.92, 1 Ru at 1.93, 3 Ru at 1.94", "Bader_charge": -0.2}}}], "greatest_binding_energy_of_these_eV": {"r²SCAN": 0.063, "PBEsol": 0.058, "RPBE": 0.05}, "the_methods'_agreement": {"the_closest_form": "attracts in r²SCAN, PBEsol and RPBE", "each_method's_lowest_form": "attracts in r²SCAN, PBEsol and RPBE", "methods_that_prefer_another_form_than_r²SCAN's_by_over_0.02_eV": "none"}, "pairing_constant": {"about": "The number of pairs over the product of the lone guests' numbers, all three counted per host atom, in a dilute solution at equilibrium. It's summed over the listed forms that bind, each by its number of orientations, and has no vibrational or magnetic entropy, so it's good only to an order of magnitude at best. It's less sure where a lone guest rattles on its site, as F does in Cu, whose 24 orientations could as well count as one. The guests may not move fast enough to reach it.", "log10_at_100_°C": {"r²SCAN": 1.8, "PBEsol": 1.8, "RPBE": 1.7}, "log10_at_400_°C": {"r²SCAN": 1.5, "PBEsol": 1.5, "RPBE": 1.4}}, "atoms_near_r²SCAN's_lowest_pair_Å": "Cu 0.00 0.00 0.00; H 0.00 -1.57 -1.06; Ru 1.37 -0.81 -2.19; Ru -1.37 -0.81 -2.19; Ru 1.38 -2.41 0.00; Ru -1.38 -2.41 0.00; Ru 0.00 -3.20 -2.18; Ru 0.00 1.51 2.13; Ru 1.35 -0.82 2.13; Ru -1.35 -0.82 2.13; Ru 0.00 1.52 -2.17; Ru -1.36 2.31 -0.02; Ru 1.36 2.31 -0.02; Ru 2.72 -0.04 -0.02; Ru -2.72 -0.04 -0.02; Ru 0.00 -4.74 -0.02; Ru 2.71 -3.18 -2.16; Ru -2.71 -3.18 -2.16", "run_times": ["a reference's energy against its size, by r²SCAN in VASP (2 atoms): 155 s on 32 vCPUs (AMD EPYC).", "a reference's energy against its size, by PBEsol in VASP (2 atoms): 89 s on 32 vCPUs (AMD EPYC).", "a reference's energy against its size, by RPBE in VASP (2 atoms): 108 s on 32 vCPUs (AMD EPYC).", "a relaxation by r²SCAN at the quick settings, in VASP, 11 runs (96 to 97 atoms): 1,445 to 6,937 s each on 32 vCPUs (AMD EPYC, Intel Xeon).", "the strained host, for its stiffness, by r²SCAN in VASP, 6 runs (2 atoms): 556 to 1,048 s each on 32 vCPUs (AMD EPYC).", "tests of the perfect cell for a distortion and a moment, by r²SCAN in VASP (96 atoms): 9,716 s on 32 vCPUs (AMD EPYC).", "a single point by r²SCAN at the final settings, and on a denser mesh with its density held, in VASP, 9 runs (96 to 97 atoms): 3,236 to 29,987 s each on 32 vCPUs (AMD EPYC, Intel Xeon).", "a search with the learned potential PET-MAD, 6 runs: 27 to 224 s each on 8 vCPUs (AMD EPYC, Intel Xeon).", "a single point by PBEsol at the final settings, in VASP, 7 runs (96 to 97 atoms): 826 to 4,362 s each on 32 vCPUs (AMD EPYC, Intel Xeon).", "a single point by RPBE at the final settings, in VASP, 7 runs (96 to 97 atoms): 623 to 7,169 s each on 32 vCPUs (AMD EPYC, Intel Xeon)."]}